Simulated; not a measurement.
{"formula": "YPd2Ge2", "space_group": "P4/nmm", "property": "orbital make-up of the electronic states", "method": {"name": "r²SCAN, with Löwdin's projections of the states", "program": "our DFT code", "known_error": "In our tests on 61 crystals, our DFT code and VASP agreed within 0.05 eV on a centre and 1 point on a share nine times in ten, but another choice of orbitals often changes a share by 10 to 60% of itself, and typically moves a centre by 0.1 eV, or by 0.3 for an early metal's d and 0.7 for a metal's p."}, "notes": ["Our DFT code projects the states on free atoms' orbitals, made orthogonal by Löwdin's method, and our own script averages over energy, so counts and shares are approximate.", "A shell's centre is the mean energy of the middle 80% of its filled states, over all its element's atoms, and its marks are the means around their 10% and 90% points. Its count includes its share of the bonds, so a formally empty shell has one too.", "Energies are from the Fermi level, and states are counted down to −12 eV, or −17 for Y 4d, Ge 4s and Ge 4p. A shell may have gaps between its marks, so its centre is a mean and needn't be a level. Weight in a distant band can pull a mark far out, and the centre too.", "Densities of states are of both spins, and are converged to about 5%, except beside narrow peaks and in dips. Those at the Fermi level are averaged over about 0.1 eV, so beside a steep edge they take in its tail.", "The rest of the states lies in shells that aren't named, such as most elements' outer s, or in no orbital, as between the atoms. Most metals' empty p shells aren't projected on, so their neighbours' counts and shares take in part of that weight.", "The d shell of Y is wide enough to take in part of the neighbours' states, so its weight in the filled states and at the Fermi level can be too high."], "structure": {"origin_choice": 2, "cell": {"a": 4.223, "c": 10.267}, "sites": [["Y", "2c", 0.25, 0.25, 0.2486], ["Pd", "2a", 0.75, 0.25, 0], ["Pd", "2c", 0.25, 0.25, 0.6315], ["Ge", "2b", 0.75, 0.25, 0.5], ["Ge", "2c", 0.25, 0.25, 0.8672]], "relaxed_in": "r²SCAN", "starting_structure": "a calculated one from the Alexandria database"}, "values": {"filled_shells": {"Y 4d": {"electrons_per_atom": 2.0, "centre_eV": -2.45, "lower_mark_eV": -7.6, "upper_mark_eV": -0.3}, "Pd 4d": {"electrons_per_atom": 9.2, "centre_eV": -3.84, "lower_mark_eV": -5.5, "upper_mark_eV": -2.0}, "Ge 4s": {"electrons_per_atom": 1.4, "centre_eV": -9.09, "lower_mark_eV": -10.9, "upper_mark_eV": -2.9}, "Ge 4p": {"electrons_per_atom": 2.9, "centre_eV": -3.5, "lower_mark_eV": -6.3, "upper_mark_eV": -0.6}}, "states_at_the_fermi_level_per_eV_per_atom": 0.48, "mean_states_per_eV_per_atom_in_ranges_from_the_fermi_level": {"−1.5 to 0 eV": 0.51, "−0.3 to 0 eV": 0.5, "0 to 0.3 eV": 0.43, "0 to 1.5 eV": 0.38}, "shares_at_the_fermi_level_percent": {"Ge 4p": 34, "Y 4d": 30, "Pd 4d": 25, "Ge 4s": 5, "the rest": 6}, "states_at_the_fermi_level_per_eV_per_atom_of_its_element": {"Y 4d": 0.71, "Pd 4d": 0.3, "Ge 4s": 0.061, "Ge 4p": 0.41}}, "ground_state": {"method": "r²SCAN", "program": "our DFT code", "energy_above_hull_meV_per_atom": 36, "magnetic_order": "none"}, "notes_on_the_results": {"notes": ["Within 1.5 eV of the Fermi level the density of states, per eV and atom and averaged over about 0.1 eV, is highest (0.60) at −0.45 eV. Within 1.5 eV of the Fermi level it is lowest (0.27) at the upper end of that range.", "The remaining notes are on the crystal's structure and ground state.", "The crystal lies 36 meV per atom above another structure of this formula, one built by analogy with a form of TbPd₂Ge₂, in space group I4/mmm."]}, "run_times": {"this_property": ["Our DFT code, r²SCAN single point with density of states (10 atoms, 324 k-points, 1,792-point k-mesh for the density of states): 25 s on 16 vCPUs (AMD EPYC)."]}}